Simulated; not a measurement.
{"formula": "AgZr2(PO4)3", "space_group": "R-3c", "property": "band gap under pressure", "method": {"name": "r²SCAN, from cells of slightly less and more volume with the shape and atoms relaxed, at 0 K", "program": "dft", "known_error": "In our tests of r²SCAN on nine mostly stiff crystals without moments, the gap's dE/d ln V was on average 1.0 eV from the measured one and its dE/dP 7 meV per GPa, though a soft crystal's error per GPa can be many times that."}, "notes": ["The remaining notes are on the crystal's structure and ground state.", "r²SCAN puts Cu's and Ag's filled d levels too high, so such a compound's gap is typically 0.8 to 1.5 eV too narrow, and can close."], "caution": "Some of these results are doubtful; see the notes after them.", "structure": {"cell": {"a": 8.877, "c": 22.802}, "sites": [["Ag", "6b", 0, 0, 0], ["Zr", "12c", 0, 0, 0.1449], ["P", "18e", 0.2896, 0, 0.25], ["O", "36f", 0.0156, 0.1992, 0.1951], ["O", "36f", 0.0248, 0.1957, 0.9127]], "relaxed_in": "r²SCAN", "starting_structure": "a guess, made by putting other elements into another crystal's structure, and relaxing or resizing it with learned potentials"}, "values": {"gap_slope_with_pressure_meV_per_GPa": null, "gap_slope_with_log_volume_eV": null, "least_direct_gap_slope_with_log_volume_eV": null, "hydrostatic_bulk_modulus_GPa": null}, "ground_state": {"method": "r²SCAN", "program": "dft", "energy_above_hull_meV_per_atom": 0, "band_gap_eV": 4.42, "magnetic_order": "none"}, "notes_on_the_results": {"notes": ["Under pressure the structure rearranges, with atoms moving by up to 0.35 Å, so the numbers that follow may be far off, and don't count as results. With 2% less and more volume (steps of 0.02 in ln V), and the shape and atoms relaxed, the pressure changes by +2.44 and −1.92 GPa, which is a bulk modulus of 109 GPa. Each 1% of volume changes a by 0.25% and c by 0.49%. The r²SCAN gap changes by −74 meV when squeezed and by −8 meV when stretched. Those make no single slope. The squeezed side alone gives a dE/d ln V of 3.69 eV and the stretched side −0.41, and neither counts as a result. The least direct gap changes by −74 meV when squeezed and by −8 meV when stretched. Those make no single slope. The squeezed side alone gives a dE/d ln V of 3.69 eV and the stretched side −0.41, and neither counts as a result.", "Its elastic constants didn't settle whether the structure is mechanically stable, and these results are for it with its symmetry kept.", "The remaining notes are on the crystal's structure and ground state.", "The crystal's relaxation began in space group Cc with 36 atoms in the primitive cell, and ended within 0.03 Å of the higher symmetry of space group R-3c."]}, "run_times": {"this_property": ["r²SCAN relaxation in a fixed cell, 9 runs (36 atoms, 72 k-points): from 56 s (1 step) to 2.8 min (6 steps) on 16 vCPUs (Intel Xeon), summing to 18 min.", "r²SCAN single point with band energies, 3 runs (36 atoms): from 36 s (3×3×3 k-mesh, bands at 34 k-points) to 47 s (24 k-points, bands at 34 k-points) on 16 vCPUs (Intel Xeon), summing to 2.1 min.", "Together these used 5.2 vCPU-hours."]}}